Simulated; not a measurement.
{"formula": "Ag3VO4", "space_group": "I-42m", "property": "refractive index and optical absorption", "method": {"name": "r²SCAN by independent particles, moved to HSE06's gap, without excitons, local fields, phonons or spin–orbit coupling", "program": "dft", "known_error": "In our tests on 54 crystals with direct gaps over 1.2 eV, it missed the refractive index measured below the gap by 3% on average, while Abbe numbers were about a quarter too high, and absorption near the edge was often only half the measured."}, "notes": ["The onsets share the error of HSE06's gap. In our tests on 25 oxides of early transition metals to which it gave 2 to 4 eV, HSE06 missed the measured gap, mostly an edge of absorption, by 0.4 eV on average, and was usually too wide.", "The remaining notes are on the crystal's structure and ground state.", "A real form can lie above another if it is made at high pressure or temperature. DFT can also misrank two forms, as r²SCAN puts rutile above anatase, and hcp Co above bcc.", "r²SCAN puts Cu's and Ag's filled d levels too high, so such a compound's gap is typically 0.8 to 1.5 eV too narrow, and can close."], "caution": "Some of these results are doubtful; see the notes after them.", "values": {"refractive_index_at_long_wavelengths": 2.17, "electronic_permittivity": 4.71, "refractive_index_at_589_nm": 2.28, "refractive_index_at_589_nm_by_polarisation": {"across c": 2.26, "along c": 2.3}, "birefringence_at_long_wavelengths": 0.018, "birefringence_at_589_nm": 0.037, "abbe_number": null, "onset_of_direct_absorption_at_1_per_μm_eV": 3.0, "onset_above_band_gap_eV": 0.98, "onset_of_direct_absorption_at_10_per_μm_eV": 3.95, "direct_absorption_at_589_nm_per_μm": 0, "efficiency_of_an_ideal_solar_cell_0.5_μm_thick_by_direct_absorption_percent": 6.9}, "structure": {"cell": {"a": 4.975, "c": 9.804}, "sites": [["Ag", "2a", 0, 0, 0], ["Ag", "4d", 0, 0.5, 0.25], ["V", "2b", 0, 0, 0.5], ["O", "8i", 0.2003, 0.2003, 0.3988]], "relaxed_in": "r²SCAN", "starting_structure": "a measured one from the Crystallography Open Database"}, "ground_state": {"method": "r²SCAN", "program": "dft", "energy_above_hull_meV_per_atom": 37, "magnetic_order": "none"}, "notes_on_the_results": {"notes": ["Every transition is moved up by 1.23 eV, which makes the least direct gap 2.36 eV, as in HSE06. The band gap in HSE06 is 2.02 eV, and without phonons nothing is absorbed between the two.", "The transition across r²SCAN's least direct gap, at Γ, is weak: its Kane energy 2|p|²/m is 0.04 eV, as a mean over polarisations (0.00 across c and 0.13 along c). No transition at that point up to 3.0 eV higher has a mean Kane energy of 1 eV.", "Direct absorption that is under 1 per μm, but can still matter in a thick piece, begins at the least direct gap of 2.36 eV.", "Some polarisation reaches 1 per μm at 2.40 eV, and at 3.12 eV all of them do, a spread of 0.72 eV. By axis, it is first reached at 3.12 eV across c and 2.40 eV along c.", "Up to 9 eV, the mean ε₂, smoothed, has peaks of 6.4 at 4.9 eV and 4.8 at 6.4 eV.", "The mean index rises by 0.0905 from 656 to 486 nm, for an Abbe number of 14.1, which doesn't count, since the crystal absorbs at or near those wavelengths.", "Sunlight (AM1.5G) offers 14.1 mA/cm² above the band gap of 2.02 eV, of which a film 500 nm thick on a mirror, with no reflection at its front, absorbs 4.5 by direct transitions. With only the radiative loss of a perfect absorber with that gap, a film's efficiency would be 6.9%. With so indirect a gap a real film also absorbs with a phonon's help, as silicon does, and could be far more efficient. That is as uncertain as the absorption near the edge.", "The shift exceeds the gap that it corrects, so the strength of the absorption near the edge is uncertain.", "The remaining notes are on the crystal's structure and ground state.", "The crystal lies 37 meV per atom above another structure of this formula, a measured one (COD 4001677) in space group C2/c."]}, "run_times": {"this_property": ["HSE06 single point with band energies (8 atoms, 147 k-points, bands at 4 k-points): 29 s on 16 vCPUs (AMD EPYC).", "r²SCAN single point with independent-particle optics, 2 runs (8 atoms, 245 k-points): 15 s (1 k-point for the optics, 17 empty bands) and 80 s (31 empty bands) on 4 vCPUs (AMD EPYC).", "Together these used 14 vCPU-minutes."]}}